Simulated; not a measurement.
{"formula": "SiC", "space_group": "P6_3mc", "property": "point defect", "of": {"defect": "Sb on C's site", "site": ["C", "2b", "1/3", "2/3", 0.4381]}, "method": {"name": "HSE06 supercell at one k-point, with the atoms relaxed from where r²SCAN left them after a search in PBEsol, and corrected for its size, with r²SCAN's changes of energy in a larger supercell of 184 atoms", "program": "VASP 6.6.1, with our DFT code for the band gap and the permittivities, and pydefect 0.10.1 for the correction", "known_error": "This sort of defect wasn't checked systematically, but donors' levels deeper than 0.1 eV were 0.3 eV from measured ones on average, and anion vacancies' 0.5 eV; those tests had no larger supercell and no relaxation in the hybrid. This method failed a later check on impurities of many sorts, though it would have passed without the cases in Ge. It missed 11 of 52 measured levels, and we allowed at most a fifth. With each missed one put at a band edge, it was off by 17% of the gap on average, and a guess of mid-gap by 24%. That leaves out 54 more, which it hadn't settled or hadn't been run for. Of the 33 in hosts other than Ge it missed 2, and was off by 9%, against that guess's 24%."}, "notes": ["Only the nearest neighbours are listed, so longer bonds may be left out. An element's sites are numbered in the order in which the structure lists them.", "The remaining notes are on the crystal's structure and ground state.", "A crystal with this formula and space group has been made, but this one began from another, predicted structure, and needn't have the same arrangement of atoms.", "The gap in r²SCAN is typically 20 to 30% too narrow, by our tests."], "caution": "Some of these results are doubtful; see the notes after them.", "structure": {"cell": {"a": 3.078, "c": 10.076}, "sites": [["Si", "2a", 0, 0, 0], ["Si", "2b", "1/3", "2/3", 0.2501], ["C", "2a", 0, 0, 0.1874], ["C", "2b", "1/3", "2/3", 0.4381]], "relaxed_in": "r²SCAN", "starting_structure": "a calculated one from the Alexandria database"}, "values": {"host_band_gap_eV": 3.14, "stable_charges": [1, 0], "further_charges_may_be_stable": true, "transition_levels": [{"charges": "+1/0", "above_valence_band_eV": null, "below_conduction_band_eV": null}]}, "ground_state": {"method": "r²SCAN", "program": "our DFT code", "energy_above_hull_meV_per_atom": 0, "magnetic_order": "none"}, "notes_on_the_results": {"notes": ["Charges from +1 to −1 were calculated, in a supercell of 96 atoms whose images lie 10.1 Å apart. There, at one mean-value k-point, away from Γ, VASP relaxed 22 defect structures with PBEsol, and then, with r²SCAN, the best at each charge that the defect held. A relaxation stops, often at its first step in the second functional, once it is predicted to gain under 4 meV more in the first or 8 meV in the second, and that gain is counted. One that runs out of steps may have up to 50 meV left. The size correction (after Kumagai and Oba) uses a static permittivity of 9.8 to 10.4 by axis. Each of two sites of C had its own search through the charges. The numbers here are for the site C2, on which the defect costs least in r²SCAN, to within 0.05 eV, at a charge of 0.", "VASP then relaxed the perfect cell and three of the defect's structures in HSE06, on the same lattice. The perfect cell's atoms hardly moved. The valence-band top is the perfect cell's highest level, moved by r²SCAN's step from its k-point to the true top, and the gap of 3.1 eV is HSE06's by our DFT code.", "A carrier is widely spread in the hybrid. In so small a cell its exchange with itself and the size correction then make its level too deep, so that isn't settled.", "With r²SCAN, VASP also relaxed the states that are stable or nearly so in a larger supercell, of 184 atoms whose images lie 13.0 Å apart, and corrected them likewise. That changed their energies by −0.08 eV at +1, 0.00 eV at 0 and +0.06 eV at −1. HSE06 wasn't run in that cell, and its energies at those charges are given the same changes.", "As the Fermi level rises through the gap, the defect's charge goes from +1 to 0. (+1/0) isn't settled, and came out 2.96 eV above the valence-band top and 0.18 eV below the conduction-band bottom. No negative state was found to be stable in the gap (though the crossing (0/−1) lies only 0.15 eV inside the conduction band).", "Counting from the valence-band top, the study from r²SCAN's energies, in the same gap, has (+1/0) at 3.03 eV.", "At a charge of +1, it has 4 Si at 2.31 Å, where C had 4 Si at 1.89 Å. At a charge of 0, with one unpaired electron, it has 4 Si at 2.32 Å, where C had 4 Si at 1.89 Å.", "The defect's own relaxation in HSE06 gained 0.00 eV at +1, 0.01 eV at 0 and 0.02 eV at −1. At a charge of 0 a carrier has a wide orbital, which in so small a cell gains up to 0.13 eV too much by exchange with itself, so it may be bound that much less.", "The following capture's numbers are only for information, and aren't settled, since its level isn't. At a charge of 0 the defect can capture a hole from the valence-band top, which frees 2.96 eV. The atoms then move, by 0.6 amu^½ Å in mass-weighted distance, and give 0.16 eV to phonons, so the emission peaks at 2.80 eV. Of that relaxation, 0.08 eV is the correction for the cell's size, mostly for the ions' polarisation beyond it. The motion and its forces are only those within the cell. By the forces that set off that motion, the phonons' mean energy is 78 meV, and so the Huang–Rhys factor is 2.0. That makes the band 0.26 eV wide at half its height in the cold, and 0.27 eV at 300 K. The two states' parabolas cross 12.5 eV up, which is the classical barrier to capture without light. Any error in HSE06's gap passes into these energies.", "At a charge of −1 the extra electrons spread widely from each of the search's usual starting structures that settled in PBEsol, whose conduction band lies too low. So four distorted starting structures were relaxed again at a k-point where that band lies 0.77 eV higher. None gave a settled structure with those electrons localised in the gap. A DX centre isn't ruled out.", "The levels on the other site are only for information, and are from r²SCAN's energies in the first supercell, counted from HSE06's valence-band top. On C1 it costs 0.02 eV more in mid-gap, and has (+1/0) at 3.06 eV.", "HSE06 often makes so wide a gap too narrow, by a few tenths of an eV or, in the widest, by over 2 eV, so levels may lie further from one edge or both than is given, and one just inside the true gap may be missed.", "The functionals r²SCAN and HSE06 agree that this defect can turn positive (a donor level), and that it is stable at a charge of +1 and 0. A level counts here however deep it is, and needn't dope the crystal. Further charges may be stable in each. No level has a value in two of them. These results aren't independent: the hybrid starts from r²SCAN's structures and spins and tries no other charge, and r²SCAN takes HSE06's band edges. The defect wasn't calculated in DD-RSH-CAM.", "Across a series of dopants on C's site in this crystal, r²SCAN, HSE06 and DD-RSH-CAM mostly agree on the trend of the levels that all three give as values. Among 26 dopants, 612 pairs of those levels have the same charges and lie at least 5% of the gap apart in some functional, and all three put 551 of these pairs in the same order. That leaves out any level that one of them doesn't settle, on which they may agree less. On whether a dopant can turn positive, negative, both or neither anywhere in the gap, they agree for 20 of the 24 whose stable charges all three give."]}, "run_times": {"this_property": ["Our DFT code, r²SCAN single point (8 atoms, 192 k-points): 10 s on 4 vCPUs (Intel Xeon).", "Our DFT code, HSE06 single point with band energies (8 atoms, 192 k-points, bands at 2 k-points): 10 s on 16 vCPUs (Intel Xeon).", "Our DFT code, r²SCAN single point with band energies (8 atoms, 300 k-points, bands at 4 k-points): 7 s on 4 vCPUs (Intel Xeon).", "Our DFT code, r²SCAN DFPT Γ-point phonons, permittivity and Born charges with their ground state (8 atoms, 192 k-points, further k-points of its own for the field's response): 13 s on 16 vCPUs (Intel Xeon).", "pydefect, finite-size charge corrections, 28 runs: 2 to 4 s each on 4 vCPUs (AMD EPYC), summing to 81 s.", "Its runs, timed or not, include those on the perfect crystal, and the semilocal search for the defect's structures."]}}